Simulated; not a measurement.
{"material": "amorphous Sr₀.₈Al₀.₂O₁.₁ on 4H-SiC", "family": "amorphous insulators on GaN and silicon carbide", "design": {"channel": "4H-SiC", "host": "Sr", "guest": "Al", "share": 0.2, "nitrogen": 0}, "what": "one cell of amorphous Sr₀.₈Al₀.₂O₁.₁", "formula": "Al10Sr40O55", "method": "Quenched from the melt with the learned potential PET-MAD, which also gave the vibrations, and relaxed with its cell in r²SCAN (our DFT code). The gap with vibrations is from one snapshot, so its difference from the gap at rest is noisy. A gap is at Γ. It passes over one filled level for every 20 anions, and up to as many empty ones that are spread over fewer than ten atoms. Our DFT code is version 0.2.0, and VASP is version 6.6.1, in our patched build r10. PET-MAD gives forces in two ways, as the gradient of its energy and by a quicker direct prediction, which needn't agree with it. This cell was quenched with the gradient, and the glasses in the method's own check against measurements with the direct forces. The optical permittivity is from r²SCAN in VASP.", "check_against_measurements": {"summary": "Barriers for holes were compared with 18 photoemission values from three groups, mostly of simple oxides on GaN. A change of insulator within one group's values was 0.63 eV off, against 1.03 eV for predicting no change, but among the metal oxides alone it was hardly better than predicting no change. Barriers for electrons failed the same check (1.6 eV off, no better than no change), and oxynitrides, the interface's own dipole and the other properties are unchecked.", "properties": {"barrier for holes": {"bar": "missed, with an error in a change of 0.63 eV, where 0.5 was allowed and predicting no change gives 1.03", "least_change_taken_as_resolved": "0.65 eV"}}, "failed": {"barrier for electrons": "an error in a change of 1.63 eV, against a bar of 0.50 and 1.60 for predicting no change"}}, "known_limit": "Against 12 measured cases on GaN and SiC, ten of this method's conduction edges were within about 0.8 eV, as often high as low. MgO's was about 3 eV too low, and that of an oxide of Al and Ti 1.5 eV too high. So a change in the barrier for electrons between insulators was no better than predicting none.", "caveats": ["By our own rule, a cell is partly crystallised if its cations' strongest Bragg peak is over half a perfect crystal's. Glassy ones have 0.15 to 0.4 of it, and some lie between.", "The hybrid's gaps of these glasses can miss those of real films by about 2 eV either way. Silica's is 9.9 eV against a measured 8.9 (Afanas'ev and Stesmans, 2000), and MgO's barriers on GaN are 2.3 eV for holes and 0.1 for electrons, against a measured 1.2 and 2.8 (Supardan and colleagues, 2019)."], "quench_ps": 13.8, "partly_crystallised": false, "density_g_cm3": 4.094, "optical_permittivity_zz": 3.106, "gap_ev": {"r2scan": 2.984, "hse06": 3.91, "dielectric_dependent_pbe0": 5.245, "dielectric_dependent_pbe0_with_vibrations": 4.935}, "cations": {"Al": {"anions_around": 4.0, "median_bond_angstrom": 1.773}, "Sr": {"anions_around": 5.6, "median_bond_angstrom": 2.535}}, "largest_force_left_ev_angstrom": 0.022, "structure_from_learned_potential": {"lattice_angstrom": [[12.392, 0.0, 0.0], [0.0, 12.392, 0.0], [0.0, 0.0, 12.392]], "sites_fractional": [["O", 0.152, 0.1372, 0.358], ["Al", 0.3656, 0.5358, 0.2972], ["Sr", 0.1751, 0.5887, 0.1036], ["Sr", 0.2295, 0.1967, 0.5477], ["Al", 0.3295, 0.4101, 0.6922], ["Sr", 0.0604, 0.973, 0.4661], ["O", 0.5111, 0.9039, 0.7337], ["O", 0.0797, 0.974, 0.9556], ["O", 0.6092, 0.4984, 0.1263], ["O", 0.4757, 0.483, 0.3744], ["O", 0.0383, 0.8226, 0.5791], ["O", 0.3066, 0.6888, 0.9687], ["Sr", 0.9484, 0.1592, 0.6455], ["Sr", 0.524, 0.0948, 0.4022], ["O", 0.7602, 0.6753, 0.1197], ["Sr", 0.958, 0.8573, 0.0613], ["Al", 0.9308, 0.745, 0.528], ["Sr", 0.2742, 0.2742, 0.244], ["Al", 0.7637, 0.1345, 0.4553], ["Sr", 0.9127, 0.6178, 0.2991], ["O", 0.0062, 0.2455, 0.8504], ["O", 0.1195, 0.0568, 0.6488], ["O", 0.7563, 0.1939, 0.9502], ["O", 0.2717, 0.2846, 0.7287], ["O", 0.5351, 0.2054, 0.0005], ["Al", 0.6871, 0.5773, 0.0397], ["Sr", 0.6923, 0.8323, 0.0079], ["O", 0.9949, 0.4829, 0.1188], ["O", 0.3828, 0.4622, 0.8201], ["Sr", 0.5749, 0.4909, 0.8038], ["O", 0.5848, 0.0946, 0.807], ["O", 0.8054, 0.9756, 0.0956], ["Sr", 0.8253, 0.3538, 0.8655], ["Sr", 0.6918, 0.7003, 0.5107], ["O", 0.8339, 0.7637, 0.6338], ["Sr", 0.9353, 0.6002, 0.9848], ["O", 0.0491, 0.2683, 0.1757], ["Sr", 0.1019, 0.3405, 0.001], ["Sr", 0.2857, 0.0138, 0.3404], ["O", 0.047, 0.3134, 0.5523], ["O", 0.9945, 0.6185, 0.4953], ["Sr", 0.3322, 0.9372, 0.6548], ["O", 0.9838, 0.4278, 0.3365], ["Sr", 0.147, 0.4577, 0.4504], ["Sr", 0.8317, 0.9455, 0.3001], ["O", 0.4431, 0.4088, 0.6027], ["O", 0.1007, 0.5165, 0.9087], ["O", 0.407, 0.1231, 0.2469], ["O", 0.2286, 0.4983, 0.6419], ["Sr", 0.7204, 0.1683, 0.1367], ["Sr", 0.383, 0.2665, 0.8902], ["O", 0.8754, 0.4693, 0.7173], ["O", 0.5981, 0.6376, 0.6827], ["O", 0.0707, 0.7326, 0.1739], ["Sr", 0.6106, 0.6263, 0.2737], ["Sr", 0.6954, 0.9579, 0.681], ["Sr", 0.4774, 0.7399, 0.8171], ["Sr", 0.3705, 0.7773, 0.3205], ["Sr", 0.4379, 0.6187, 0.5534], ["Sr", 0.2694, 0.8737, 0.983], ["O", 0.288, 0.6056, 0.3953], ["O", 0.1838, 0.8358, 0.3738], ["Sr", 0.6081, 0.2483, 0.6235], ["O", 0.4221, 0.6389, 0.214], ["O", 0.6315, 0.3124, 0.8069], ["O", 0.8923, 0.0711, 0.4595], ["O", 0.021, 0.942, 0.2434], ["Sr", 0.4371, 0.5517, 0.0488], ["O", 0.8599, 0.0228, 0.7523], ["O", 0.2503, 0.202, 0.0222], ["Al", 0.4909, 0.9926, 0.8422], ["Sr", 0.8771, 0.4486, 0.5225], ["Sr", 0.9825, 0.231, 0.3745], ["Sr", 0.7856, 0.6394, 0.7711], ["O", 0.5274, 0.7421, 0.4217], ["O", 0.2963, 0.4623, 0.1953], ["O", 0.8711, 0.7744, 0.9013], ["Sr", 0.6817, 0.3713, 0.332], ["O", 0.6677, 0.0817, 0.5452], ["O", 0.3634, 0.047, 0.5077], ["O", 0.5082, 0.9187, 0.9637], ["O", 0.3519, 0.032, 0.8476], ["O", 0.592, 0.6471, 0.9515], ["Sr", 0.8984, 0.0789, 0.9256], ["Al", 0.9563, 0.3771, 0.2039], ["Al", 0.4375, 0.3734, 0.4597], ["Sr", 0.4165, 0.0767, 0.0697], ["O", 0.7844, 0.271, 0.4937], ["O", 0.3044, 0.3403, 0.427], ["O", 0.2375, 0.9092, 0.1695], ["O", 0.769, 0.5185, 0.9398], ["O", 0.5391, 0.279, 0.4447], ["O", 0.7123, 0.1089, 0.3245], ["Sr", 0.1687, 0.1157, 0.831], ["Al", 0.1266, 0.8451, 0.2428], ["O", 0.8591, 0.7828, 0.4091], ["O", 0.8289, 0.314, 0.2104], ["Al", 0.6284, 0.1988, 0.894], ["Sr", 0.2386, 0.6089, 0.8101], ["Sr", 0.0661, 0.4056, 0.7296], ["Sr", 0.111, 0.0857, 0.1396], ["Sr", 0.1768, 0.7032, 0.529], ["Sr", 0.9718, 0.8722, 0.7532], ["O", 0.3181, 0.7382, 0.6732], ["O", 0.7452, 0.545, 0.3975]]}, "structure_after_r2scan": {"lattice_angstrom": [[12.215, -0.004, -0.025], [-0.004, 12.7, 0.248], [-0.025, 0.248, 12.176]], "sites_fractional": [["O", 0.1579, 0.1337, 0.3616], ["Al", 0.3685, 0.5357, 0.2879], ["Sr", 0.1833, 0.599, 0.1418], ["Sr", 0.238, 0.1941, 0.5499], ["Al", 0.3374, 0.4167, 0.6919], ["Sr", 0.0613, 0.973, 0.4714], ["O", 0.5085, 0.8956, 0.747], ["O", 0.0765, 0.973, 0.9591], ["O", 0.6147, 0.4993, 0.1282], ["O", 0.4748, 0.4972, 0.3783], ["O", 0.0371, 0.8179, 0.5829], ["O", 0.2775, 0.6741, 0.9731], ["Sr", 0.9496, 0.1545, 0.6437], ["Sr", 0.5261, 0.1153, 0.4141], ["O", 0.7592, 0.6779, 0.1228], ["Sr", 0.9516, 0.8604, 0.0664], ["Al", 0.9262, 0.7447, 0.5342], ["Sr", 0.2813, 0.2715, 0.2458], ["Al", 0.77, 0.1411, 0.4499], ["Sr", 0.9096, 0.6278, 0.3016], ["O", 0.0139, 0.2404, 0.85], ["O", 0.125, 0.0542, 0.6532], ["O", 0.7592, 0.211, 0.9371], ["O", 0.2724, 0.2948, 0.7272], ["O", 0.5434, 0.1882, 0.0154], ["Al", 0.6938, 0.5803, 0.0395], ["Sr", 0.6833, 0.8375, 0.0093], ["O", 0.0201, 0.4877, 0.11], ["O", 0.3821, 0.4674, 0.8224], ["Sr", 0.5867, 0.4674, 0.7772], ["O", 0.6141, 0.0491, 0.855], ["O", 0.8003, 0.9795, 0.0954], ["Sr", 0.8483, 0.3654, 0.8723], ["Sr", 0.6876, 0.6979, 0.5097], ["O", 0.8274, 0.7592, 0.6394], ["Sr", 0.9484, 0.6086, 0.981], ["O", 0.0637, 0.2795, 0.1786], ["Sr", 0.1171, 0.3486, 0.9988], ["Sr", 0.2923, 0.0088, 0.3524], ["O", 0.0506, 0.3104, 0.5485], ["O", 0.9855, 0.6188, 0.5047], ["Sr", 0.3264, 0.9369, 0.6645], ["O", 0.9848, 0.437, 0.3317], ["Sr", 0.1512, 0.4557, 0.4458], ["Sr", 0.8293, 0.9511, 0.3026], ["O", 0.4544, 0.4183, 0.6043], ["O", 0.0596, 0.5022, 0.8641], ["O", 0.4065, 0.1219, 0.2551], ["O", 0.2367, 0.5023, 0.6319], ["Sr", 0.7198, 0.1756, 0.1328], ["Sr", 0.394, 0.2598, 0.8859], ["O", 0.7708, 0.4255, 0.6976], ["O", 0.5837, 0.6389, 0.6783], ["O", 0.0679, 0.7425, 0.1835], ["Sr", 0.6083, 0.6323, 0.2686], ["Sr", 0.6911, 0.9665, 0.6868], ["Sr", 0.4683, 0.725, 0.81], ["Sr", 0.3663, 0.7766, 0.3023], ["Sr", 0.4305, 0.6202, 0.5487], ["Sr", 0.2709, 0.8611, 0.9896], ["O", 0.2693, 0.6035, 0.3658], ["O", 0.1864, 0.8382, 0.3806], ["Sr", 0.6479, 0.2829, 0.6136], ["O", 0.4186, 0.6394, 0.1988], ["O", 0.5733, 0.2743, 0.8004], ["O", 0.8971, 0.0741, 0.4577], ["O", 0.0212, 0.9477, 0.2474], ["Sr", 0.4382, 0.5436, 0.0373], ["O", 0.8643, 0.0198, 0.75], ["O", 0.2508, 0.1969, 0.0249], ["Al", 0.4914, 0.9745, 0.8607], ["Sr", 0.8722, 0.4495, 0.5203], ["Sr", 0.9874, 0.2368, 0.3728], ["Sr", 0.759, 0.6543, 0.7867], ["O", 0.5205, 0.7421, 0.413], ["O", 0.3115, 0.4544, 0.1871], ["O", 0.8641, 0.7804, 0.9051], ["Sr", 0.6899, 0.3841, 0.3098], ["O", 0.6785, 0.1042, 0.5554], ["O", 0.3683, 0.0509, 0.5191], ["O", 0.482, 0.8953, 0.9842], ["O", 0.3591, 0.0344, 0.8537], ["O", 0.6011, 0.6483, 0.9435], ["Sr", 0.889, 0.079, 0.9241], ["Al", 0.9679, 0.3868, 0.1979], ["Al", 0.4453, 0.3825, 0.4612], ["Sr", 0.4105, 0.0688, 0.0778], ["O", 0.8015, 0.2751, 0.469], ["O", 0.3121, 0.3419, 0.4301], ["O", 0.2425, 0.9099, 0.1746], ["O", 0.783, 0.5245, 0.9442], ["O", 0.5514, 0.2966, 0.4388], ["O", 0.7108, 0.1093, 0.3234], ["Sr", 0.1698, 0.1092, 0.8429], ["Al", 0.1255, 0.8521, 0.2486], ["O", 0.8557, 0.7852, 0.4108], ["O", 0.8393, 0.3238, 0.1921], ["Al", 0.6259, 0.1812, 0.8972], ["Sr", 0.2206, 0.604, 0.8044], ["Sr", 0.0904, 0.3792, 0.721], ["Sr", 0.1119, 0.0924, 0.1446], ["Sr", 0.172, 0.7, 0.525], ["Sr", 0.9719, 0.8709, 0.7577], ["O", 0.3092, 0.7371, 0.6737], ["O", 0.7448, 0.5492, 0.3933]]}, "run_times": ["r²SCAN and HSE06 on the channel's crystal in our DFT code (8 atoms): 8 s on 16 vCPUs (Intel Xeon).", "melt and quench of the insulator on the channel with PET-MAD, 10 runs (285 atoms): 1,040 to 2,829 s each on 16 vCPUs (AMD EPYC).", "r²SCAN relaxation of the stack in our DFT code, 10 runs (381 atoms): 298 to 1,256 s each on 16 vCPUs (Intel Xeon).", "melt, quench and vibrations of the glass with PET-MAD, on its energy's gradient, 6 runs (105 atoms): 1,636 to 2,085 s each on 4 vCPUs (Intel Xeon).", "r²SCAN relaxation of the glass in our DFT code, 6 runs (105 atoms): 107 to 632 s each on 16 vCPUs (AMD EPYC, Intel Xeon).", "levels of the glass in our DFT code, once with HSE06 and twice with dielectric-dependent PBE0, 6 runs (105 atoms): 233 to 702 s each on 16 vCPUs (AMD EPYC, Intel Xeon)."]}